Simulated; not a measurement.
{"formula": "BaSnO3", "space_group": "Pm-3m", "property": "electronic permittivity and Born charges", "method": {"name": "HSE06 perturbation theory, with the ions held, on the structure from r²SCAN", "program": "dft", "known_error": "In our tests of HSE06 on 19 crystals without moments, the electronic permittivity was typically 2% from the measured one, and at worst 35% too low."}, "notes": ["The indices and the reflectance, at normal incidence, hold well below the gap and above the vibrations, and the polarisability is by Clausius and Mossotti's relation.", "Tensors have x along a and y in the plane of a and b, and a Born tensor is that of the atom at its site's listed position, with a row for each direction of the field.", "The structure's stability wasn't tested in HSE06.", "The values leave out spin–orbit coupling.", "The remaining notes are on the crystal's structure and ground state.", "The gap of an oxide of Zn, Cd, In or tetravalent Sn in r²SCAN is often half the real one."], "structure": {"cell": {"a": 4.131}, "sites": [["Ba", "1a", 0, 0, 0], ["Sn", "1b", 0.5, 0.5, 0.5], ["O", "3c", 0, 0.5, 0.5]], "relaxed_in": "r²SCAN", "starting_structure": "a measured one from the Crystallography Open Database"}, "values": {"electronic_permittivity": 4.12, "refractive_index": 2.03, "principal_refractive_indices": [2.029, 2.029, 2.029], "birefringence": 0.0, "reflectance_below_the_gap": 0.115, "electronic_polarisability_Å3_per_formula_unit": 8.58, "electronic_permittivity_tensor": [[4.12, 0, 0], [0, 4.12, 0], [0, 0, 4.12]], "born_charges_e": [{"site": "Ba", "mean": 2.75}, {"site": "Sn", "mean": 4.49}, {"site": "O", "mean": -2.41, "tensor": [[-3.36, 0, 0], [0, -1.94, 0], [0, 0, -1.94]]}]}, "measured": ["The measured electronic permittivity is about 4.3, for light of 0.75 eV, at room temperature, by spectroscopic ellipsometry, on a single crystal (Luo et al., arXiv:1204.4657, 2012).", "Measured: electronic permittivity 3.39 (cubic perovskite, single crystal, melt-grown, ellipsometry).", "Measured: electronic permittivity 3.39 (cubic perovskite, single crystal).", "Measured: electronic permittivity 3.3 (cubic perovskite, single crystal).", "Measured: refractive index 2.35 (single crystal, at 355 nm, melt-grown, ellipsometry).", "Measured: refractive index 2.09 (cubic perovskite, single crystal, at 600 nm)."], "ground_state": {"method": "r²SCAN", "program": "dft", "energy_above_hull_meV_per_atom": 0, "magnetic_order": "none"}, "run_times": {"this_property": ["HSE06 single point (5 atoms, 54 k-points): 10 s on 16 vCPUs (AMD EPYC).", "HSE06 DFPT permittivity and Born charges with their ground state (5 atoms, 54 k-points, 96-point k-mesh for the field's response in a reduced basis, 3×3×3 k-mesh for the exact exchange in that response): 2.0 min on 16 vCPUs (AMD EPYC).", "Together these used 34 vCPU-minutes."]}}